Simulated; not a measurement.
{"formula": "CeCu2Ge2", "space_group": "I4/mmm", "property": "surface energy and work function", "of": {"face": "(1 0 1)", "termination": "half a plane of Ce, with Cu at 0.96 Å beneath it as cut"}, "method": {"name": "r²SCAN on a slab", "program": "dft", "known_error": "In our r²SCAN tests on four faces of Fe and Ni, work functions were 0.25 to 1.0 eV too low, and Fe's mean surface energy matched measurement; other magnets' are untested."}, "notes": ["The slab was started in the crystal's magnetic order, and no other was tried at the face.", "Its f electrons can settle in other orbitals than the crystal's, which isn't checked directly. In our tests that moved a metal's surface energy by about 0.1 J/m², and made an oxide's far too high.", "The surface stress is rough: in our test on one face of a metal, it went from 0.8 to 1.9 N/m with the mesh and the thickness.", "The moments are sizes, for each element's outermost atoms, however deep those lie. Each is within a sphere whose radius is about 0.4 of its atom's shortest bond, so a change in that bond at the face changes the value by that alone.", "The cut leaves half of one plane on each side, and a face that ends in a whole plane can have very different values.", "The cut breaks 17.5 Ce–Cu (3.29 Å), 17.5 Ce–Ge (3.19 Å), 8.8 Cu–Cu (2.93 Å) and 8.8 Cu–Ge (2.44 Å) bonds per nm², for the two new faces together.", "The slab is bare and stoichiometric. A learned potential (PET-OMat) chose its cut and starting positions, from which r²SCAN relaxed it. A reconstruction may have been missed, and no other thickness was tried.", "The remaining notes are on the crystal's structure and ground state.", "r²SCAN leaves the 4f electron of trivalent Ce at the Fermi level, which can make an insulator a metal. A partly filled 4f shell has several states in r²SCAN, and a calculation can end in one that is up to 0.1 eV per atom above the lowest.", "r²SCAN can give a metal moments that are too large, or that the real one lacks, and can choose the wrong order."], "caution": "Some of these results are doubtful; see the notes after them.", "structure": {"cell": {"a": 4.145, "c": 10.219}, "sites": [["Ce", "2a", 0, 0, 0], ["Cu", "4d", 0, 0.5, 0.25], ["Ge", "4e", 0, 0, 0.3769]], "relaxed_in": "r²SCAN", "starting_structure": "a calculated one from the Materials Project", "slab": {"atoms": 40, "thickness_A": 15.4, "surface_cell": {"a": 5.89, "b": 8.29, "gamma": 69.4}}}, "values": {"surface_energy_J_per_m2": 1.38, "work_function_eV": 2.63, "tensile_surface_stress_averaged_over_directions_N_per_m": 1.0, "outer_atoms_move_out_from_slab_middle_A": {"Ce": -0.26}, "moment_within_spheres_of_topmost_atoms_μB": {"Ce": 1.06}, "their_moment_within_spheres_in_the_crystal_μB": {"Ce": 0.89}}, "ground_state": {"method": "r²SCAN", "program": "dft", "energy_above_hull_meV_per_atom": 0, "magnetic_order": "antiferromagnetic"}, "notes_on_the_results": {"notes": ["Those differ slightly, which adds to the error of any difference between the runs, and can by itself fail a check.", "Another cut of this face gives 1.48 J/m², as the mean of its two sides.", "The remaining notes are on the crystal's structure and ground state.", "Learned potentials relaxed some other structures of this formula and put them higher, and DFT didn't calculate them, so one may still be lower."]}, "run_times": {"this_property": ["The learned potential PET-OMat, first guess at the structure, which DFT may not use (10 atoms): 10 s on 4 vCPUs (AMD EPYC).", "The learned potential PET-OMat, screening and relaxations of candidate slabs, 3 runs (at most 96 atoms): from 38 s (1 face) to 4.0 min (12 faces) on 16 vCPUs, summing to 5.8 min.", "r²SCAN relaxation in a fixed cell, 2 runs (spin-polarised, cell with vacuum, 5 steps): 2.4 min (20 atoms, 45 k-points) and 4.2 min (40 atoms, 35 k-points) on 16 vCPUs (AMD EPYC).", "r²SCAN single point, 6 runs (spin-polarised): from 1.9 min (10 atoms, 1,274 k-points) to 6.4 min (40 atoms, 70 k-points, cell with vacuum) on 16 vCPUs, summing to 18 min.", "r²SCAN relaxation in a fixed cell, with its SCF unconverged, 2 runs (20 atoms, spin-polarised, cell with vacuum): 8.9 min (45 k-points) and 14 min (81 k-points) on 16 vCPUs (AMD EPYC).", "r²SCAN relaxation in a fixed cell, 2 runs (20 atoms, spin-polarised, cell with vacuum): 20 min (45 k-points, 4 steps) and 50 min (81 k-points, 5 steps) on 32 vCPUs (AMD EPYC).", "r²SCAN single point, with its SCF unconverged, 2 runs (20 atoms, spin-polarised, cell with vacuum): 18 min (98 k-points) and 24 min (196 k-points) on 16 vCPUs (AMD EPYC).", "r²SCAN single point, 2 runs (20 atoms, spin-polarised, cell with vacuum): 21 min (98 k-points) and 47 min (196 k-points) on 32 vCPUs.", "Together these used 99 vCPU-hours.", "These runs were for 4 cuts of its faces together."]}}